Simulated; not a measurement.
{"formula": "LiPdCrO4", "space_group": "Imma", "property": "effective masses", "method": {"name": "r²SCAN+U without spin–orbit coupling or phonons, as the bare bands' conductivity masses, averaged over each edge's carriers at 300 K", "program": "The DFT code and BoltzTraP2 26.3.1"}, "notes": ["A carrier's mass is the harmonic mean over directions.", "The distance to the next band is the least at one k-point, among the states within 0.1 eV of the edge.", "The moments are held in their order, which a real crystal may have lost at 300 K. Another order, even of nearly the same energy, can halve or double a heavy mass.", "Values are capped at 50 mₑ. A heavier mass is only rough, and the interpolation's noise can make it far too light.", "These masses can depend strongly on the U, and with the same U two codes differed by a quarter in one of our tests. Real carriers in such a crystal may hop as small polarons, which are left out.", "The remaining notes are on the crystal's structure and ground state.", "In our tests on oxides, the gap in r²SCAN with a U missed measured ones by 0.5 eV on average, and was about as often too wide as too narrow.", "r²SCAN+U can choose the wrong magnetic order, or give one to a crystal that really has none."], "caution": "Some of these results are doubtful; see the notes after them.", "values": {"electron_mass_mₑ": 1.1, "electron_masses_by_direction_mₑ": {"along b": 0.99, "along a": 1.1, "along c": 1.3}, "electron_density_of_states_mass_mₑ": 2.5, "effective_density_of_conduction_states_at_300_K_per_cm3": 1e+20, "distance_to_the_next_conduction_band_of_its_spin_eV": 0.0, "hole_mass_mₑ": 4.0, "hole_masses_by_direction_mₑ": {"along a": 1.9, "along b": 4.3, "along c": "over 50"}, "hole_density_of_states_mass_mₑ": 8.7, "effective_density_of_valence_states_at_300_K_per_cm3": 6.5e+20, "distance_to_the_next_valence_band_of_its_spin_eV": 0.0}, "structure": {"cell": {"a": 5.843, "b": 6.01, "c": 8.393}, "sites": [["Li", "4e", 0, 0.25, 0.6373], ["Pd", "4a", 0, 0, 0], ["Cr", "4c", 0.25, 0.25, 0.25], ["O", "8h", 0, 0.0271, 0.2391], ["O", "8i", 0.229, 0.25, 0.0131]], "relaxed_in": "r²SCAN+U (U = 1 eV on Cr)", "starting_structure": "a calculated one from the Alexandria database"}, "ground_state": {"method": "r²SCAN+U", "program": "dft", "energy_above_hull_meV_per_atom": 0, "magnetic_order": "antiferromagnetic"}, "notes_on_the_results": {"notes": ["Holes: 1.93 mₑ along a, 4.30 along b and 960 along c, with a harmonic mean of 3.98. Their density-of-states mass, with all bands and valleys, is 8.74 mₑ. Two bands of one spin meet at the edge, to within 5 meV.", "The gap of these bands, 1.03 eV, is well under HSE06's, 2.31, but HSE06 can overstate the gaps of such compounds, so either may be the nearer.", "The magnetic cell is twice as large as the crystal's primitive cell. That folds the bands, so the next band can be the same one, brought from another wavevector."], "on_the_method": {"known_error": "We have no test on magnets or on bands as narrow as its holes', whose masses depend strongly on the functional and the U, and whose real carriers often hop as small polarons."}}, "run_times": {"this_property": ["r²SCAN+U single point with band energies, 6 runs (28 atoms, 150 k-points, spin-polarised): from 27 s (bands at 45 k-points) to 1.9 min (bands at 167 k-points) on 16 vCPUs, summing to 7.1 min.", "BoltzTraP2, band interpolation and Boltzmann transport (28 atoms, 18 bands, 689 irreducible k-points): 25 s on 4 vCPUs (AMD EPYC).", "Together these used 1.9 vCPU-hours."]}}